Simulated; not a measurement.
{"formula": "LaVO3", "space_group": "P2_1/c", "property": "electric field gradients and quadrupole couplings", "method": {"name": "r²SCAN+U (U = 1 eV on V)", "program": "dft", "known_error": "In our tests on 74 crystals, none a known magnet or with a U, 83 quadrupole couplings lay typically 10% from the measured ones, but small ones can be far off, and in four salts with nearly degenerate d orbitals Fe's Mössbauer splittings were mostly 1.6 to 3 times too large."}, "notes": ["The gradients are for atoms at rest. Vzz is the tensor's principal value of largest size. A coupling is the size of eQVzz/h, for the isotope's tabulated quadrupole moment Q (Stone, IAEA, INDC(NDS)-0833, 2021). A site's number counts its element's sites in the structure's order.", "The gradients are those of the magnetic state, whose order, uneven filling of the orbitals or slight distortion can give a site a gradient or an asymmetry that the structure's symmetry forbids. Where it makes a site's atoms differ, the largest is given. An NQR line leaves out the hyperfine field of that order, which would split it.", "The remaining notes are on the crystal's structure and ground state.", "In our tests on oxides, the gap in r²SCAN with a U missed measured ones by 0.5 eV on average, and was about as often too wide as too narrow.", "r²SCAN+U can choose the wrong magnetic order, or give one to a crystal that really has none.", "With a U, an order of the d orbitals can distort a crystal far more than it really does."], "caution": "Some of these results are doubtful; see the notes after them.", "values": {"sites": {"La": {"Vzz_1e21_V_per_m2": -10.1, "asymmetry": 0.82, "isotope": "139La", "quadrupole_coupling_size_MHz": 50.1, "highest_NQR_line_MHz": 9.96}, "V1": {"Vzz_1e21_V_per_m2": -6.89, "asymmetry": 0.14, "Vzz_axis": "towards a neighbouring O", "isotope": "51V", "quadrupole_coupling_size_MHz": 8.66, "highest_NQR_line_MHz": 1.85}, "V2": {"Vzz_1e21_V_per_m2": -7.15, "asymmetry": 0.09, "Vzz_axis": "towards a neighbouring O", "isotope": "51V", "quadrupole_coupling_size_MHz": 8.99, "highest_NQR_line_MHz": 1.93}, "O1": {"Vzz_1e21_V_per_m2": -2.62, "asymmetry": 0.94, "isotope": "17O", "quadrupole_coupling_size_MHz": 1.62, "highest_NQR_line_MHz": 0.433}, "O2": {"Vzz_1e21_V_per_m2": 1.92, "asymmetry": 0.59, "isotope": "17O", "quadrupole_coupling_size_MHz": 1.19, "highest_NQR_line_MHz": 0.336}, "O3": {"Vzz_1e21_V_per_m2": 2.57, "asymmetry": 0.56, "isotope": "17O", "quadrupole_coupling_size_MHz": 1.59, "highest_NQR_line_MHz": 0.452}}}, "structure": {"cell": {"a": 7.739, "b": 5.579, "c": 5.63, "beta": 90.21}, "sites": [["La", "4e", 0.2501, 0.0086, 0.4647], ["V", "2a", 0, 0, 0], ["V", "2b", 0.5, 0, 0], ["O", "4e", 0.0395, 0.2179, 0.7082], ["O", "4e", 0.25, 0.5729, 0.5134], ["O", "4e", 0.4599, 0.2096, 0.7196]], "relaxed_in": "r²SCAN+U (U = 1 eV on V)", "starting_structure": "a measured one from the Crystallography Open Database"}, "ground_state": {"method": "r²SCAN+U", "program": "dft", "energy_above_hull_meV_per_atom": 0, "magnetic_order": "antiferromagnetic"}, "notes_on_the_results": {"notes": ["By Löwdin's projections, V1's d orbitals hold 3.32 electrons, and dxy + dx²−y² − (dxz + dyz)/2 − dz² is −0.65, with z along the axis of Vzz; V2's d orbitals hold 3.32 electrons, and dxy + dx²−y² − (dxz + dyz)/2 − dz² is −0.65, with z along the axis of Vzz. These counts move charge from anions to cations, so they compare only between sites with like neighbours, and to about 0.03 electron. A positive imbalance makes Vzz more positive, but uneven p orbitals, which aren't counted, often outweigh it.", "Where the asymmetry is near 1, Vzz's sign and axis say little.", "The remaining notes are on the crystal's structure and ground state.", "The crystal's structure is within 0.1 Å of space group Pnma.", "The crystal's relaxation began in space group Pnma with 20 atoms in the primitive cell, and didn't keep that symmetry.", "The lowest calculated mixture of competing phases rests on the fitted energy of V, with which that metal's compounds are usually off by 0.1 eV for each of its atoms, and seldom by over 0.3. Alloys and other metal-rich compounds of V are left out in r²SCAN+U, and one of them might lower the mixture.", "The electrons with a U may settle in several states, and this is the lowest that a search found in this cell."]}, "run_times": {"this_property": ["r²SCAN+U single point with electric field gradients (20 atoms, 150 k-points, spin-polarised): 53 s on 16 vCPUs (Intel Xeon).", "r²SCAN+U single point (20 atoms, 150 k-points, spin-polarised): 73 s on 16 vCPUs (Intel Xeon).", "Together these used 34 vCPU-minutes."]}}